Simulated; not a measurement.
{"formula": "BaLaCu10", "space_group": "Pmmm", "property": "Bader charges", "method": {"name": "r²SCAN, with Bader's analysis of the density", "program": "our DFT code", "known_error": "In our tests on over 100 crystals, our DFT code's and VASP's mean charges of an element differed by 0.01 e in the median, and by about 0.3 e at most, in perchlorates, where our DFT code's match a calculation with all the electrons."}, "notes": ["A Bader charge is not an oxidation state: in a salt it's usually smaller, and in an alloy it also counts how the atoms share the space.", "Our own script averages the atoms' charges, and gives any maximum of the density on a bond between two like atoms of a non-metal or metalloid to those atoms.", "Electrons between the atoms, as in an electride, count as an atom's unless the density has a maximum there."], "structure": {"cell": {"a": 3.996, "b": 5.294, "c": 9.133}, "sites": [["Ba", "1a", 0, 0, 0], ["La", "1g", 0, 0.5, 0.5], ["Cu", "1d", 0.5, 0, 0.5], ["Cu", "1f", 0.5, 0.5, 0], ["Cu", "2q", 0, 0, 0.3386], ["Cu", "2r", 0, 0.5, 0.1729], ["Cu", "4v", 0.5, 0.2575, 0.2611]], "relaxed_in": "r²SCAN", "starting_structure": "a calculated one from the Alexandria database"}, "values": {"mean_charges_e": {"Ba": 1.16, "La": 1.49, "Cu": -0.26}, "mean_basin_volumes_Å3": {"Ba": 23.6, "La": 20.9, "Cu": 14.9}}, "ground_state": {"method": "r²SCAN", "program": "our DFT code", "energy_above_hull_meV_per_atom": 40, "magnetic_order": "none"}, "run_times": {"this_property": ["Our DFT code, r²SCAN single point with Bader charges (12 atoms, 448 k-points): 2.3 min on 4 vCPUs (Intel Xeon Platinum 8175M)."]}}